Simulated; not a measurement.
{"formula": "Zr2CoNi", "space_group": "Amm2", "property": "magnetic moments under pressure", "method": {"name": "r²SCAN, from cells of slightly less and more volume with the shape and atoms relaxed, at 0 K", "program": "dft", "known_error": "In our tests of r²SCAN on three strongly magnetic metals, the net moment's fall with pressure was within 12% of the measured one in two of them, but three times too small in YFe₂, and in 29 crystals whose d ln m/d ln V was 1 or more, another meta-GGA found no magnetic order in half, and typically differed by a factor of two in the rest."}, "notes": ["The remaining notes are on the crystal's structure and ground state.", "r²SCAN puts the magnetic metals Cr, Fe and Co too low in energy beside many of their compounds, so one that has been made can seem unstable, most of all where that element is among its competing phases.", "r²SCAN can give a metal moments that are too large, or that the real one lacks, and can choose the wrong order."], "structure": {"cell": {"a": 4.122, "b": 3.226, "c": 9.861}, "sites": [["Zr", "2a", 0, 0, 0], ["Zr", "2b", 0.5, 0, 0.2784], ["Co", "2a", 0, 0, 0.7252], ["Ni", "2b", 0.5, 0, 0.5559]], "relaxed_in": "r²SCAN", "starting_structure": "a calculated one from the Materials Project"}, "values": {"log_moment_slope_with_log_volume": 3.95, "hydrostatic_bulk_modulus_GPa": 137}, "ground_state": {"method": "r²SCAN", "program": "dft", "energy_above_hull_meV_per_atom": 47, "magnetic_order": "antiferromagnetic"}, "notes_on_the_results": {"notes": ["With 2% less and more volume (steps of 0.02 in ln V), and the shape and atoms relaxed, in the same magnetic order, the pressure changes by +2.85 and −2.62 GPa, which is a bulk modulus of 137 GPa. Each 1% of volume changes a by 0.33%, b by 0.44% and c by 0.23%.", "The integral of the spin density's size, which is 0.37 μB per atom, changes by −8.01% when squeezed and by +7.80% when stretched, so d ln m/d ln V is 3.95."]}, "run_times": {"this_property": ["r²SCAN relaxation in a fixed cell, 8 runs (16 atoms, 375 k-points, spin-polarised): from 61 s (1 step) to 3.0 min (4 steps) on 16 vCPUs (AMD EPYC), summing to 16 min."]}}